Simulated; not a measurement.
{"formula": "SrY3Zn4", "space_group": "P4/mmm", "property": "optical response and colour of a metal", "method": {"name": "r²SCAN", "program": "dft", "known_error": "In our tests on 21 metals, its reflectance near 633 nm missed the measured one by 4 percentage points in the median, but by 19 to 28 in copper, TiN and AuAl₂, and in an earlier test by 38 in VN."}, "notes": ["The spectrum is that of independent particles, without local fields or spin–orbit coupling. The free electrons' damping isn't calculated, but taken as 0.1 eV. The transitions between bands are smeared by 0.1 eV, and their lifetimes, which would smooth peaks and dips, are left out.", "A reflectance is a flat surface's at normal incidence, and the colour is that of its mirror reflection in daylight. They and ε are means over polarisations. The film is free-standing and has that mean ε, and the sunlight is AM1.5G. The sphere is far smaller than the wavelength, and a value for a range is a mean over photon energy.", "The lowest plasmon is taken as the first energy at which ε₁ rises through zero with an ε₂ under 2, or under 5 if that zero is sharp. The strongest peak of energy loss can lie far higher. Over 8 eV ε₁ often grazes zero, so the plasmon can be many eV wide, and another zero could have counted. Its energy hasn't been tested against measurement."], "values": {"unscreened_plasma_energy_of_free_electrons_eV": 3.98, "least_unscreened_plasma_energy_over_polarisations_eV": 3.45, "polarisation_of_plasmon_and_onset": "across c", "lowest_plasmon_eV": 12.26, "interband_onset_eV": null, "reflectance_percent": {"450 nm": 50, "550 nm": 51, "633 nm": 51, "650 nm": 51}, "permittivity_at_633_nm": {"ε1": 0.51, "ε2": 17}, "interband_ε2": {"0.5 eV": 41, "0.75 eV": 28, "1 eV": 17, "1.25 eV": 16, "1.5 eV": 16, "2 eV": 17, "3 eV": 12, "5 eV": 4.6}, "colour_CIELAB": {"L*": 76, "a*": 0, "b*": 0, "C*": 0}, "sunlight_absorbed_by_an_opaque_piece_percent": 45, "daylight_through_a_10_nm_film_percent": 28, "width_of_hyperbolic_range_eV": 0.0, "absorption_of_a_small_sphere_in_water_um2_per_um3": {"400 to 700 nm": 18, "700 to 1350 nm": 7.9}, "mean_interband_ε2_from_800_to_2500_nm": 22}, "structure": {"cell": {"a": 5.15, "c": 7.23}, "sites": [["Sr", "1a", 0, 0, 0], ["Y", "1b", 0, 0, 0.5], ["Y", "1c", 0.5, 0.5, 0], ["Y", "1d", 0.5, 0.5, 0.5], ["Zn", "4i", 0, 0.5, 0.2718]], "relaxed_in": "r²SCAN", "starting_structure": "a calculated one from the Alexandria database"}, "ground_state": {"method": "r²SCAN", "program": "dft", "energy_above_hull_meV_per_atom": 68, "magnetic_order": "none"}, "notes_on_the_results": {"notes": ["The free electrons' plasma energy is 3.98 eV (4.2 across c and 3.5 along c). The plasmon is given for light polarised across c, where the crystal conducts best. That polarisation's ε₁ first rises through zero at 1.25 eV, but with an ε₂ of 16 that is too damped to count as a plasmon. The lowest zero that is sharp, or has little loss, is the plasmon at 12.26 eV.", "For light polarised across c, the ε₂ of the transitions between bands is already over 1 at 0.3 eV, the lowest energy that is looked at, so no onset is given. A clear window, in which it stays under 1 just above the plasmon, is looked for only where the plasmon lies under 5 eV.", "The absorption of a small sphere of it in water has no strong, clear peak between 0.5 and 5 eV, but rises to 114 μm² per μm³ by 5 eV. The sphere's plasmon needs ε₁ near −3.5 and a small ε₂.", "From 1.26 eV to 1.53 eV, ε₁ is negative for one polarisation and positive for another. But to count as hyperbolic it has to be larger in size than ε₂ in both, and no such range is 0.05 eV wide. Within that stretch it comes nearest at 1.40 eV, where ε is 1.5 + 16i across c and −1.6 + 17i along c."]}, "run_times": {"this_property": ["r²SCAN single point with independent-particle optics (8 atoms, 294 k-points, 147-point k-mesh for the optics, 121 bands, k·p interpolation between the k-points): 68 s on 4 vCPUs (AMD EPYC)."]}}